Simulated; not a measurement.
{"formula": "BiCu3S4", "space_group": "Pmn2_1", "property": "electric field gradients and quadrupole couplings", "method": {"name": "r²SCAN", "program": "dft", "known_error": "In our tests on 74 crystals, 83 quadrupole couplings of various elements lay typically 10% from the measured ones, and within 25% four times in five, though small ones can be far off."}, "notes": ["The gradients are for atoms at rest. Vzz is the tensor's principal value of largest size. A coupling is the size of eQVzz/h, for the isotope's tabulated quadrupole moment Q (Stone, IAEA, INDC(NDS)-0833, 2021, and for Bi arXiv:2503.19488). A site's number counts its element's sites in the structure's order. The gradients are calculated with harder PAW data than usual, which can change the gradients at elements other than Bi by about a tenth.", "Spin–orbit coupling is left out, which can move the gradients at and beside Bi. In our tests it moved some heavy elements' by next to nothing, and Bi's in Bi₂Se₃ by over half."], "caution": "Some of these results are doubtful; see the notes after them.", "structure": {"cell": {"a": 7.644, "b": 6.555, "c": 6.437}, "sites": [["Bi", "2a", 0, 0.1666, 0], ["Cu", "2a", 0, 0.8214, 0.4973], ["Cu", "4b", 0.2491, 0.3328, 0.4927], ["S", "2a", 0, 0.1569, 0.4238], ["S", "2a", 0, 0.7917, 0.8474], ["S", "4b", 0.2228, 0.6477, 0.3432]], "relaxed_in": "r²SCAN", "starting_structure": "a calculated one from the Alexandria database"}, "values": {"sites": {"Bi": {"Vzz_1e21_V_per_m2": 2.06, "asymmetry": 0.66, "Vzz_axis": "at 27° to its shortest bond (to S)", "isotope": "209Bi", "quadrupole_coupling_size_MHz": 21.0, "highest_NQR_line_MHz": 3.38}, "Cu1": {"Vzz_1e21_V_per_m2": -1.04, "asymmetry": 0.31, "isotope": "63Cu", "quadrupole_coupling_size_MHz": 5.51, "highest_NQR_line_MHz": 2.8}, "Cu2": {"Vzz_1e21_V_per_m2": -0.29, "asymmetry": 0.35, "isotope": "63Cu", "quadrupole_coupling_size_MHz": 1.54, "highest_NQR_line_MHz": 0.784}, "S1": {"Vzz_1e21_V_per_m2": 6.82, "asymmetry": 0.06, "isotope": "33S", "quadrupole_coupling_size_MHz": 11.4, "highest_NQR_line_MHz": 5.72}, "S2": {"Vzz_1e21_V_per_m2": 6.01, "asymmetry": 0.12, "isotope": "33S", "quadrupole_coupling_size_MHz": 10.1, "highest_NQR_line_MHz": 5.06}, "S3": {"Vzz_1e21_V_per_m2": 6.9, "asymmetry": 0.16, "isotope": "33S", "quadrupole_coupling_size_MHz": 11.6, "highest_NQR_line_MHz": 5.82}}}, "ground_state": {"method": "r²SCAN", "program": "dft", "energy_above_hull_meV_per_atom": 39, "magnetic_order": "none"}, "notes_on_the_results": {"notes": ["At Bi, a coarser mesh of k-points changes the gradient by 10%.", "By Löwdin's projections, Bi's p orbital along the axis of Vzz holds 0.75 electrons, and the two across it 0.75 each on average. These counts move charge from anions to cations, so they compare only between sites with like neighbours, and to about 0.03 electron. In our tests an imbalance of under 0.2 electron followed the gradient poorly.", "At Cu1, Cu2, S1, S2 and S3, a coarser mesh of k-points may change the gradient by up to a quarter, or by 0.04 × 10²¹ V/m² where it is small."]}, "run_times": {"this_property": ["r²SCAN single point with electric field gradients, 2 runs (16 atoms, 800 eV cutoff): 58 s (300 k-points) and 90 s (588 k-points) on 16 vCPUs (AMD EPYC).", "r²SCAN single point (16 atoms, 300 k-points): 21 s on 16 vCPUs (AMD EPYC).", "Together these used 45 vCPU-minutes."]}}